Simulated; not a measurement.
{"formula": "V5Mo4Pd", "space_group": "P4/mmm", "property": "magnetic ground state among collinear orders", "method": {"name": "r²SCAN", "program": "dft", "known_error": "On metals of V to Ni other than oxides and halides in our tests, it told rightly whether a magnet has a net moment or is an antiferromagnet in 82 of 96, made strong magnets' net moments 14% too large on average, and gave moments to 13 of 22 that have no magnetic order. Its competing phases and elements may have used any of our builds. Put on one zero, their energies agreed within 0.13 meV per atom in nine of ten, but about one magnetic run in fifty ended in another state."}, "notes": ["The moments are spins alone, and a site's is that within a sphere whose radius is about 0.4 of its atom's shortest bond.", "A label such as V1 counts that element's sites, in the structure's order.", "The polarisation is averaged over about 0.1 eV.", "Moments that are too large can reverse the polarisation's sign, as they do in iron.", "In our tests r²SCAN made most magnetic metals' net moments too large, a few by over half. A weak moment can be several times too large, and even a large one may not be real."], "caution": "Some of these results are doubtful; see the notes after them.", "values": {"magnetic_order": "ferromagnetic", "kind_of_order_is_decided_in_this_method": false, "net_moment_μB_per_formula_unit": 1.55, "magnetisation_T": 0.13, "site_moments_μB": {"V1": -0.1, "V2": -0.04, "V3": 0.88, "Mo1": 0.07, "Mo2": -0.19, "Pd": 0.11}, "spin_polarisation_at_fermi_level_percent": 27, "list_of_orders": [{"order": "parallel spins", "energy_meV_per_magnetic_atom": 0}, {"order": "spins opposed in none of the V3–V3 pairs at 3.07 Å, none at 3.23 Å and all at 12.02 Å", "energy_meV_per_magnetic_atom": 0.6}, {"order": "spins opposed in all of the V3–V3 pairs at 3.07 Å, none at 3.23 Å and none at 12.02 Å", "energy_meV_per_magnetic_atom": 8.0}, {"order": "spins opposed in all of the V3–V3 pairs at 3.07 Å, none at 3.23 Å and all at 12.02 Å", "energy_meV_per_magnetic_atom": 11.1}]}, "structure": {"cell": {"a": 3.07, "c": 15.246}, "sites": [["V", "1a", 0, 0, 0], ["V", "2g", 0, 0, 0.2002], ["V", "2g", 0, 0, 0.3941], ["Mo", "2h", 0.5, 0.5, 0.0998], ["Mo", "2h", 0.5, 0.5, 0.3007], ["Pd", "1d", 0.5, 0.5, 0.5]], "relaxed_in": "r²SCAN", "starting_structure": "a calculated one from the Alexandria database"}, "ground_state": {"method": "r²SCAN", "program": "dft", "energy_above_hull_meV_per_atom": 34}, "notes_on_the_results": {"notes": ["By their coarse meshes of k-points, the list's energies can be several meV off.", "The magnetic order is undecided, since the lowest states are too close to rank with confidence. One of them has opposed spins and no net moment, and the values are for another.", "This is the lowest state found from 14 collinear starts. The list's distances and energies, per magnetic atom, are from rougher runs with fewer k-points, on the structure relaxed from parallel spins. With the full k-points, and relaxed only where that promised a gain, the best other state lies 0.7 meV per magnetic atom higher. The list leaves out further states, from +22 up. The atoms that count as magnetic here are 2/5 of the V."]}}